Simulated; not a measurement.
{"material": "amorphous Sc₀.₇Sr₀.₃O₁.₃₅ on GaN", "family": "amorphous insulators on GaN and silicon carbide", "design": {"channel": "GaN", "host": "Sc", "guest": "Sr", "share": 0.3, "nitrogen": 0}, "what": "one periodic stack of amorphous Sc₀.₇Sr₀.₃O₁.₃₅ and GaN(0001), with two interfaces", "formula": "Ga120Sc32Sr14H18N120O71", "method": "Quenched from the melt with the learned potential PET-MAD, and partly relaxed in r²SCAN with the channel's inner planes held. The barriers use this stack's line-up, HSE06 edges for the channel, and dielectric-dependent PBE0 edges for the vibrating glass. The channel is two mirrored halves, whose backs are capped with hydrogen and face each other across a gap.", "check_against_measurements": {"summary": "Barriers for holes were compared with 18 photoemission values from three groups, mostly of simple oxides on GaN. A change of insulator within one group's values was 0.63 eV off, against 1.03 eV for predicting no change, but among the metal oxides alone it was hardly better than predicting no change. Barriers for electrons failed the same check (1.6 eV off, no better than no change), and oxynitrides, the interface's own dipole and the other properties are unchecked.", "properties": {"barrier for holes": {"bar": "missed, with an error in a change of 0.63 eV, where 0.5 was allowed and predicting no change gives 1.03", "least_change_taken_as_resolved": "0.65 eV"}}, "failed": {"barrier for electrons": "an error in a change of 1.63 eV, against a bar of 0.50 and 1.60 for predicting no change"}}, "known_limit": "Against 12 measured cases on GaN and SiC, ten of this method's conduction edges were within about 0.8 eV, as often high as low. MgO's was about 3 eV too low, and that of an oxide of Al and Ti 1.5 eV too high. So a change in the barrier for electrons between insulators was no better than predicting none.", "caveats": ["By our own rule, a cell is partly crystallised if its cations' strongest Bragg peak is over half a perfect crystal's. Glassy ones have 0.15 to 0.4 of it, and some lie between.", "The hybrid's gaps of these glasses can miss those of real films by about 2 eV either way. Silica's is 9.9 eV against a measured 8.9 (Afanas'ev and Stesmans, 2000), and MgO's barriers on GaN are 2.3 eV for holes and 0.1 for electrons, against a measured 1.2 and 2.8 (Supardan and colleagues, 2019)."], "quench_ps": 13.8, "partly_crystallised": false, "strongest_bragg_peak_of_the_cations": 0.339, "barriers_ev": {"electrons": 1.257, "holes": 1.114}, "r2scan_gap_at_one_k_point_ev": 2.408, "largest_force_left_ev_angstrom": 0.079, "structure_from_learned_potential": {"lattice_angstrom": [[9.567, 5.524, 0.0], [-9.567, 5.524, 0.0], [0.0, 0.0, 47.782]], "sites_fractional": [["Ga", 0.9992, 0.4972, 0.5878], ["Ga", 0.1633, 0.8271, 0.5889], ["Ga", 0.9986, 0.9998, 0.5834], ["Ga", 0.1705, 0.3331, 0.5872], ["Ga", 0.335, 0.6642, 0.5876], ["Ga", 0.3299, 0.1604, 0.5866], ["Ga", 0.5025, 0.5071, 0.5873], ["Ga", 0.6708, 0.8398, 0.589], ["Ga", 0.4956, 0.9956, 0.5907], ["Ga", 0.6702, 0.3341, 0.58], ["Ga", 0.8306, 0.67, 0.5888], ["Ga", 0.8365, 0.1657, 0.5871], ["N", 0.166, 0.6641, 0.5746], ["N", 0.3308, 0.9948, 0.5743], ["N", 0.1696, 0.168, 0.5727], ["N", 0.3352, 0.4983, 0.5731], ["N", 0.5019, 0.8347, 0.5748], ["N", 0.5003, 0.3337, 0.5753], ["N", 0.6664, 0.6707, 0.5738], ["N", 0.8321, 0.0006, 0.5723], ["N", 0.6657, 0.164, 0.5747], ["N", 0.8346, 0.5038, 0.5736], ["N", 0.9992, 0.8297, 0.5737], ["N", 0.0022, 0.3327, 0.5736], ["Ga", 0.1671, 0.6668, 0.5335], ["Ga", 0.333, 0.9982, 0.5335], ["Ga", 0.1672, 0.1676, 0.5323], ["Ga", 0.3333, 0.5, 0.5327], ["Ga", 0.5007, 0.8335, 0.5339], ["Ga", 0.4982, 0.3337, 0.5324], ["Ga", 0.667, 0.6681, 0.5332], ["Ga", 0.8322, 0.9994, 0.5322], ["Ga", 0.6661, 0.1635, 0.5327], ["Ga", 0.8359, 0.503, 0.5323], ["Ga", 0.0004, 0.8321, 0.533], ["Ga", 0.0006, 0.3333, 0.533], ["N", 0.0, 0.5, 0.5195], ["N", 0.1667, 0.8333, 0.5195], ["N", 0.0, 0.0, 0.5195], ["N", 0.1667, 0.3333, 0.5195], ["N", 0.3333, 0.6667, 0.5195], ["N", 0.3333, 0.1667, 0.5195], ["N", 0.5, 0.5, 0.5195], ["N", 0.6667, 0.8333, 0.5195], ["N", 0.5, 0.0, 0.5195], ["N", 0.6667, 0.3333, 0.5195], ["N", 0.8333, 0.6667, 0.5195], ["N", 0.8333, 0.1667, 0.5195], ["Ga", 0.0, 0.5, 0.4785], ["Ga", 0.1667, 0.8333, 0.4785], ["Ga", 0.0, 0.0, 0.4785], ["Ga", 0.1667, 0.3333, 0.4785], ["Ga", 0.3333, 0.6667, 0.4785], ["Ga", 0.3333, 0.1667, 0.4785], ["Ga", 0.5, 0.5, 0.4785], ["Ga", 0.6667, 0.8333, 0.4785], ["Ga", 0.5, 0.0, 0.4785], ["Ga", 0.6667, 0.3333, 0.4785], ["Ga", 0.8333, 0.6667, 0.4785], ["Ga", 0.8333, 0.1667, 0.4785], ["N", 0.1667, 0.6667, 0.4651], ["N", 0.3333, 1.0, 0.4651], ["N", 0.1667, 0.1667, 0.4651], ["N", 0.3333, 0.5, 0.4651], ["N", 0.5, 0.8333, 0.4651], ["N", 0.5, 0.3333, 0.4651], ["N", 0.6667, 0.6667, 0.4651], ["N", 0.8333, 1.0, 0.4651], ["N", 0.6667, 0.1667, 0.4651], ["N", 0.8333, 0.5, 0.4651], ["N", 0.0, 0.8333, 0.4651], ["N", 1.0, 0.3333, 0.4651], ["Ga", 0.1667, 0.6667, 0.4241], ["Ga", 0.3333, 1.0, 0.4241], ["Ga", 0.1667, 0.1667, 0.4241], ["Ga", 0.3333, 0.5, 0.4241], ["Ga", 0.5, 0.8333, 0.4241], ["Ga", 0.5, 0.3333, 0.4241], ["Ga", 0.6667, 0.6667, 0.4241], ["Ga", 0.8333, 1.0, 0.4241], ["Ga", 0.6667, 0.1667, 0.4241], ["Ga", 0.8333, 0.5, 0.4241], ["Ga", 0.0, 0.8333, 0.4241], ["Ga", 1.0, 0.3333, 0.4241], ["N", 0.0, 0.5, 0.4107], ["N", 0.1667, 0.8333, 0.4107], ["N", 0.0, 0.0, 0.4107], ["N", 0.1667, 0.3333, 0.4107], ["N", 0.3333, 0.6667, 0.4107], ["N", 0.3333, 0.1667, 0.4107], ["N", 0.5, 0.5, 0.4107], ["N", 0.6667, 0.8333, 0.4107], ["N", 0.5, 0.0, 0.4107], ["N", 0.6667, 0.3333, 0.4107], ["N", 0.8333, 0.6667, 0.4107], ["N", 0.8333, 0.1667, 0.4107], ["Ga", 0.0, 0.5, 0.3698], ["Ga", 0.1667, 0.8333, 0.3698], ["Ga", 0.0, 0.0, 0.3698], ["Ga", 0.1667, 0.3333, 0.3698], ["Ga", 0.3333, 0.6667, 0.3698], ["Ga", 0.3333, 0.1667, 0.3698], ["Ga", 0.5, 0.5, 0.3698], ["Ga", 0.6667, 0.8333, 0.3698], ["Ga", 0.5, 0.0, 0.3698], ["Ga", 0.6667, 0.3333, 0.3698], ["Ga", 0.8333, 0.6667, 0.3698], ["Ga", 0.8333, 0.1667, 0.3698], ["N", 0.1667, 0.6667, 0.3564], ["N", 0.3333, 1.0, 0.3564], ["N", 0.1667, 0.1667, 0.3564], ["N", 0.3333, 0.5, 0.3564], ["N", 0.5, 0.8333, 0.3564], ["N", 0.5, 0.3333, 0.3564], ["N", 0.6667, 0.6667, 0.3564], ["N", 0.8333, 1.0, 0.3564], ["N", 0.6667, 0.1667, 0.3564], ["N", 0.8333, 0.5, 0.3564], ["N", 0.0, 0.8333, 0.3564], ["N", 1.0, 0.3333, 0.3564], ["H", 0.3333, 1.0, 0.335], ["H", 0.1667, 0.1667, 0.335], ["H", 0.3333, 0.5, 0.335], ["H", 0.5, 0.8333, 0.335], ["H", 0.6667, 0.6667, 0.335], ["H", 0.6667, 0.1667, 0.335], ["H", 0.8333, 0.5, 0.335], ["H", 0.0, 0.8333, 0.335], ["H", 1.0, 0.3333, 0.335], ["Ga", 0.0066, 0.5041, 0.999], ["Ga", 0.1679, 0.8368, 0.9982], ["Ga", 0.9987, 0.0003, 0.0015], ["Ga", 0.164, 0.3327, 0.0008], ["Ga", 0.3399, 0.6739, 0.9976], ["Ga", 0.3347, 0.1687, 0.0072], ["Ga", 0.5016, 0.5025, 0.9992], ["Ga", 0.6724, 0.8371, 0.999], ["Ga", 0.5047, 0.0044, 0.9976], ["Ga", 0.6713, 0.3383, 0.9997], ["Ga", 0.8374, 0.6703, 0.0009], ["Ga", 0.8323, 0.1695, 0.0007], ["N", 0.1735, 0.673, 0.0122], ["N", 0.337, 0.0016, 0.0125], ["N", 0.1676, 0.1682, 0.0144], ["N", 0.334, 0.5036, 0.0124], ["N", 0.504, 0.8381, 0.0122], ["N", 0.5026, 0.3368, 0.0133], ["N", 0.6676, 0.668, 0.0131], ["N", 0.8335, 0.0032, 0.0141], ["N", 0.6646, 0.1693, 0.0135], ["N", 0.838, 0.5028, 0.0135], ["N", 0.0041, 0.836, 0.0143], ["N", 0.0002, 0.3358, 0.0138], ["Ga", 0.1679, 0.6673, 0.0534], ["Ga", 0.3339, 0.9978, 0.0545], ["Ga", 0.1652, 0.1668, 0.0555], ["Ga", 0.3337, 0.5013, 0.0537], ["Ga", 0.5005, 0.8337, 0.0534], ["Ga", 0.5025, 0.3358, 0.055], ["Ga", 0.667, 0.6674, 0.054], ["Ga", 0.8326, 0.0001, 0.0545], ["Ga", 0.666, 0.1666, 0.0541], ["Ga", 0.8346, 0.5005, 0.0541], ["Ga", 0.0008, 0.8333, 0.0545], ["Ga", 0.9996, 0.3339, 0.0544], ["N", 0.0, 0.5, 0.0677], ["N", 0.1667, 0.8333, 0.0677], ["N", 0.0, 0.0, 0.0677], ["N", 0.1667, 0.3333, 0.0677], ["N", 0.3333, 0.6667, 0.0677], ["N", 0.3333, 0.1667, 0.0677], ["N", 0.5, 0.5, 0.0677], ["N", 0.6667, 0.8333, 0.0677], ["N", 0.5, 0.0, 0.0677], ["N", 0.6667, 0.3333, 0.0677], ["N", 0.8333, 0.6667, 0.0677], ["N", 0.8333, 0.1667, 0.0677], ["Ga", 0.0, 0.5, 0.1087], ["Ga", 0.1667, 0.8333, 0.1087], ["Ga", 0.0, 0.0, 0.1087], ["Ga", 0.1667, 0.3333, 0.1087], ["Ga", 0.3333, 0.6667, 0.1087], ["Ga", 0.3333, 0.1667, 0.1087], ["Ga", 0.5, 0.5, 0.1087], ["Ga", 0.6667, 0.8333, 0.1087], ["Ga", 0.5, 0.0, 0.1087], ["Ga", 0.6667, 0.3333, 0.1087], ["Ga", 0.8333, 0.6667, 0.1087], ["Ga", 0.8333, 0.1667, 0.1087], ["N", 0.1667, 0.6667, 0.1221], ["N", 0.3333, 1.0, 0.1221], ["N", 0.1667, 0.1667, 0.1221], ["N", 0.3333, 0.5, 0.1221], ["N", 0.5, 0.8333, 0.1221], ["N", 0.5, 0.3333, 0.1221], ["N", 0.6667, 0.6667, 0.1221], ["N", 0.8333, 1.0, 0.1221], ["N", 0.6667, 0.1667, 0.1221], ["N", 0.8333, 0.5, 0.1221], ["N", 0.0, 0.8333, 0.1221], ["N", 1.0, 0.3333, 0.1221], ["Ga", 0.1667, 0.6667, 0.1631], ["Ga", 0.3333, 1.0, 0.1631], ["Ga", 0.1667, 0.1667, 0.1631], ["Ga", 0.3333, 0.5, 0.1631], ["Ga", 0.5, 0.8333, 0.1631], ["Ga", 0.5, 0.3333, 0.1631], ["Ga", 0.6667, 0.6667, 0.1631], ["Ga", 0.8333, 1.0, 0.1631], ["Ga", 0.6667, 0.1667, 0.1631], ["Ga", 0.8333, 0.5, 0.1631], ["Ga", 0.0, 0.8333, 0.1631], ["Ga", 1.0, 0.3333, 0.1631], ["N", 0.0, 0.5, 0.1765], ["N", 0.1667, 0.8333, 0.1765], ["N", 0.0, 0.0, 0.1765], ["N", 0.1667, 0.3333, 0.1765], ["N", 0.3333, 0.6667, 0.1765], ["N", 0.3333, 0.1667, 0.1765], ["N", 0.5, 0.5, 0.1765], ["N", 0.6667, 0.8333, 0.1765], ["N", 0.5, 0.0, 0.1765], ["N", 0.6667, 0.3333, 0.1765], ["N", 0.8333, 0.6667, 0.1765], ["N", 0.8333, 0.1667, 0.1765], ["Ga", 0.0, 0.5, 0.2174], ["Ga", 0.1667, 0.8333, 0.2174], ["Ga", 0.0, 0.0, 0.2174], ["Ga", 0.1667, 0.3333, 0.2174], ["Ga", 0.3333, 0.6667, 0.2174], ["Ga", 0.3333, 0.1667, 0.2174], ["Ga", 0.5, 0.5, 0.2174], ["Ga", 0.6667, 0.8333, 0.2174], ["Ga", 0.5, 0.0, 0.2174], ["Ga", 0.6667, 0.3333, 0.2174], ["Ga", 0.8333, 0.6667, 0.2174], ["Ga", 0.8333, 0.1667, 0.2174], ["N", 0.1667, 0.6667, 0.2308], ["N", 0.3333, 1.0, 0.2308], ["N", 0.1667, 0.1667, 0.2308], ["N", 0.3333, 0.5, 0.2308], ["N", 0.5, 0.8333, 0.2308], ["N", 0.5, 0.3333, 0.2308], ["N", 0.6667, 0.6667, 0.2308], ["N", 0.8333, 1.0, 0.2308], ["N", 0.6667, 0.1667, 0.2308], ["N", 0.8333, 0.5, 0.2308], ["N", 0.0, 0.8333, 0.2308], ["N", 1.0, 0.3333, 0.2308], ["H", 0.3333, 1.0, 0.2522], ["H", 0.1667, 0.1667, 0.2522], ["H", 0.3333, 0.5, 0.2522], ["H", 0.5, 0.8333, 0.2522], ["H", 0.6667, 0.6667, 0.2522], ["H", 0.6667, 0.1667, 0.2522], ["H", 0.8333, 0.5, 0.2522], ["H", 0.0, 0.8333, 0.2522], ["H", 1.0, 0.3333, 0.2522], ["Sc", 0.7801, 0.4775, 0.8112], ["O", 0.5256, 0.9949, 0.7833], ["O", 0.9379, 0.6162, 0.8338], ["O", 0.5076, 0.508, 0.6269], ["Sc", 0.4465, 0.338, 0.7724], ["Sc", 0.4902, 0.357, 0.8379], ["O", 0.4307, 0.1982, 0.8064], ["O", 0.2878, 0.4522, 0.9054], ["Sr", 0.3761, 0.9706, 0.7446], ["O", 0.4877, 0.6648, 0.6746], ["O", 0.5198, 0.0143, 0.8519], ["O", 0.4026, 0.2105, 0.7398], ["O", 0.1632, 0.4927, 0.6728], ["O", 0.8541, 0.7203, 0.7444], ["Sc", 0.6707, 0.6884, 0.7643], ["O", 0.4678, 0.5189, 0.8513], ["O", 0.8483, 0.1617, 0.6253], ["O", 0.6403, 0.337, 0.6638], ["O", 0.1489, 0.8226, 0.6283], ["Sc", 0.8629, 0.508, 0.9414], ["O", 0.8173, 0.849, 0.7944], ["O", 0.1732, 0.8578, 0.9599], ["O", 0.2912, 0.3511, 0.7892], ["O", 0.9536, 0.6817, 0.9148], ["Sr", 0.3163, 0.5813, 0.7725], ["O", 0.2151, 0.8848, 0.829], ["O", 0.5081, 0.9428, 0.6984], ["Sc", 0.0165, 0.6531, 0.7405], ["O", 0.9664, 0.4672, 0.6252], ["Sc", 0.0189, 0.3417, 0.6444], ["Sc", 0.8991, 0.9957, 0.8267], ["O", 0.6623, 0.8498, 0.7428], ["O", 0.4886, 0.9945, 0.6284], ["O", 0.1279, 0.8291, 0.7688], ["Sr", 0.6586, 0.1302, 0.6608], ["O", 0.5202, 0.5145, 0.7483], ["Sr", 0.804, 0.2635, 0.8698], ["Sc", 0.3166, 0.4787, 0.9456], ["O", 0.2018, 0.6412, 0.7352], ["O", 0.4977, 0.7635, 0.8478], ["O", 0.9251, 0.2009, 0.6754], ["O", 0.9227, 0.4285, 0.7284], ["O", 0.8497, 0.6766, 0.9626], ["Sr", 0.9097, 0.5866, 0.6595], ["Sc", 0.6096, 0.6879, 0.8276], ["Sc", 0.6677, 0.6924, 0.6502], ["O", 0.6816, 0.0437, 0.9068], ["O", 0.2797, 0.7072, 0.8803], ["Sc", 0.2268, 0.0678, 0.8221], ["O", 0.5604, 0.7547, 0.9043], ["O", 0.0139, 0.0062, 0.7341], ["O", 0.7648, 0.9033, 0.684], ["O", 0.5487, 0.7304, 0.7916], ["O", 0.7667, 0.8351, 0.8533], ["O", 0.0227, 0.5213, 0.9606], ["Sc", 0.3446, 0.8166, 0.8449], ["Sr", 0.6676, 0.6473, 0.9324], ["Sc", 0.9889, 0.8991, 0.7681], ["Sc", 0.6783, 0.9524, 0.7826], ["Sc", 0.0901, 0.2324, 0.7726], ["O", 0.1797, 0.3414, 0.626], ["Sr", 0.2143, 0.1885, 0.7074], ["O", 0.0785, 0.0693, 0.7958], ["O", 0.7558, 0.6549, 0.684], ["Sr", 0.1888, 0.697, 0.9276], ["O", 0.1279, 0.3189, 0.7335], ["O", 0.8605, 0.138, 0.7683], ["Sr", 0.5946, 0.4353, 0.7076], ["O", 0.3388, 0.6445, 0.625], ["O", 0.361, 0.6796, 0.9576], ["Sc", 0.5787, 0.8138, 0.7032], ["Sc", 0.1482, 0.9923, 0.6414], ["O", 0.3269, 0.1543, 0.6257], ["Sc", 0.5618, 0.8765, 0.9368], ["Sc", 0.5773, 0.1321, 0.8152], ["Sc", 0.9152, 0.8263, 0.7037], ["O", 0.7418, 0.0411, 0.8258], ["O", 0.0495, 0.9949, 0.9073], ["Sc", 0.8952, 0.348, 0.7697], ["O", 0.0474, 0.9928, 0.6753], ["O", 0.3861, 0.3581, 0.6751], ["Sc", 0.0958, 0.7014, 0.8059], ["O", 0.6828, 0.3504, 0.9612], ["O", 0.517, 0.0097, 0.9584], ["Sr", 0.8605, 0.095, 0.7199], ["O", 0.9396, 0.5512, 0.7799], ["O", 0.4874, 0.4887, 0.9608], ["O", 0.0075, 0.0105, 0.6214], ["O", 0.0629, 0.3761, 0.7912], ["Sc", 0.6442, 0.9312, 0.8666], ["O", 0.6575, 0.3365, 0.8433], ["O", 0.0061, 0.2125, 0.8631], ["Sc", 0.8812, 0.0219, 0.6504], ["Sc", 0.4808, 0.3263, 0.6444], ["Sr", 0.9745, 0.153, 0.9336], ["Sc", 0.125, 0.138, 0.8768], ["Sc", 0.108, 0.4652, 0.7132], ["O", 0.056, 0.9942, 0.848], ["Sc", 0.4046, 0.6192, 0.8813], ["O", 0.9935, 0.9972, 0.9639], ["O", 0.2977, 0.2226, 0.8523], ["O", 0.7072, 0.8612, 0.6273], ["Sr", 0.3305, 0.7984, 0.657], ["Sr", 0.9584, 0.7753, 0.8696], ["O", 0.2396, 0.6535, 0.816], ["Sc", 0.3362, 0.5031, 0.6517], ["O", 0.7279, 0.2933, 0.7923], ["O", 0.0364, 0.7402, 0.7019], ["O", 0.6764, 0.8343, 0.9602], ["O", 0.1587, 0.3209, 0.9627], ["Sc", 0.6851, 0.1908, 0.9392], ["O", 0.6201, 0.5154, 0.8046], ["O", 0.817, 0.1721, 0.9627], ["Sc", 0.0172, 0.8625, 0.9414], ["O", 0.8117, 0.3517, 0.9137], ["O", 0.8055, 0.6624, 0.6264], ["Sr", 0.1917, 0.4106, 0.8339]]}, "structure_after_r2scan": {"lattice_angstrom": [[9.567, 5.524, 0.0], [-9.567, 5.524, 0.0], [0.0, 0.0, 47.782]], "sites_fractional": [["Ga", 0.998, 0.4957, 0.5879], ["Ga", 0.1621, 0.8259, 0.5887], ["Ga", 0.9973, 0.9987, 0.5836], ["Ga", 0.1687, 0.3312, 0.5872], ["Ga", 0.3331, 0.6619, 0.5879], ["Ga", 0.3284, 0.1585, 0.5867], ["Ga", 0.5005, 0.5047, 0.5875], ["Ga", 0.6692, 0.8376, 0.589], ["Ga", 0.4935, 0.9932, 0.5907], ["Ga", 0.6696, 0.3331, 0.5804], ["Ga", 0.8291, 0.6684, 0.589], ["Ga", 0.8346, 0.1636, 0.5874], ["N", 0.1648, 0.6625, 0.5746], ["N", 0.3299, 0.9937, 0.5742], ["N", 0.1683, 0.1663, 0.5728], ["N", 0.3337, 0.4965, 0.5732], ["N", 0.5001, 0.8323, 0.5749], ["N", 0.4991, 0.3321, 0.5753], ["N", 0.6646, 0.6686, 0.574], ["N", 0.8309, 0.999, 0.5724], ["N", 0.6643, 0.1624, 0.5748], ["N", 0.8338, 0.5028, 0.5737], ["N", 0.9978, 0.8289, 0.5737], ["N", 0.0005, 0.3308, 0.5737], ["Ga", 0.1669, 0.6666, 0.5336], ["Ga", 0.3329, 0.9981, 0.5335], ["Ga", 0.167, 0.1675, 0.5324], ["Ga", 0.3331, 0.4999, 0.5329], ["Ga", 0.5004, 0.8332, 0.534], ["Ga", 0.4981, 0.3335, 0.5326], ["Ga", 0.6668, 0.6679, 0.5334], ["Ga", 0.8321, 0.9993, 0.5324], ["Ga", 0.666, 0.1634, 0.5329], ["Ga", 0.8358, 0.503, 0.5325], ["Ga", 0.0001, 0.8321, 0.5331], ["Ga", 0.0004, 0.3331, 0.5332], ["N", 0.0, 0.5, 0.5195], ["N", 0.1667, 0.8333, 0.5195], ["N", 0.0, 0.0, 0.5195], ["N", 0.1667, 0.3333, 0.5195], ["N", 0.3333, 0.6667, 0.5195], ["N", 0.3333, 0.1667, 0.5195], ["N", 0.5, 0.5, 0.5195], ["N", 0.6667, 0.8333, 0.5195], ["N", 0.5, 0.0, 0.5195], ["N", 0.6667, 0.3333, 0.5195], ["N", 0.8333, 0.6667, 0.5195], ["N", 0.8333, 0.1667, 0.5195], ["Ga", 0.0, 0.5, 0.4785], ["Ga", 0.1667, 0.8333, 0.4785], ["Ga", 0.0, 0.0, 0.4785], ["Ga", 0.1667, 0.3333, 0.4785], ["Ga", 0.3333, 0.6667, 0.4785], ["Ga", 0.3333, 0.1667, 0.4785], ["Ga", 0.5, 0.5, 0.4785], ["Ga", 0.6667, 0.8333, 0.4785], ["Ga", 0.5, 0.0, 0.4785], ["Ga", 0.6667, 0.3333, 0.4785], ["Ga", 0.8333, 0.6667, 0.4785], ["Ga", 0.8333, 0.1667, 0.4785], ["N", 0.1667, 0.6667, 0.4651], ["N", 0.3333, 1.0, 0.4651], ["N", 0.1667, 0.1667, 0.4651], ["N", 0.3333, 0.5, 0.4651], ["N", 0.5, 0.8333, 0.4651], ["N", 0.5, 0.3333, 0.4651], ["N", 0.6667, 0.6667, 0.4651], ["N", 0.8333, 1.0, 0.4651], ["N", 0.6667, 0.1667, 0.4651], ["N", 0.8333, 0.5, 0.4651], ["N", 0.0, 0.8333, 0.4651], ["N", 1.0, 0.3333, 0.4651], ["Ga", 0.1667, 0.6667, 0.4241], ["Ga", 0.3333, 1.0, 0.4241], ["Ga", 0.1667, 0.1667, 0.4241], ["Ga", 0.3333, 0.5, 0.4241], ["Ga", 0.5, 0.8333, 0.4241], ["Ga", 0.5, 0.3333, 0.4241], ["Ga", 0.6667, 0.6667, 0.4241], ["Ga", 0.8333, 1.0, 0.4241], ["Ga", 0.6667, 0.1667, 0.4241], ["Ga", 0.8333, 0.5, 0.4241], ["Ga", 0.0, 0.8333, 0.4241], ["Ga", 1.0, 0.3333, 0.4241], ["N", 0.0, 0.5, 0.4107], ["N", 0.1667, 0.8333, 0.4107], ["N", 0.0, 0.0, 0.4107], ["N", 0.1667, 0.3333, 0.4107], ["N", 0.3333, 0.6667, 0.4107], ["N", 0.3333, 0.1667, 0.4107], ["N", 0.5, 0.5, 0.4107], ["N", 0.6667, 0.8333, 0.4107], ["N", 0.5, 0.0, 0.4107], ["N", 0.6667, 0.3333, 0.4107], ["N", 0.8333, 0.6667, 0.4107], ["N", 0.8333, 0.1667, 0.4107], ["Ga", 0.0, 0.5, 0.3698], ["Ga", 0.1667, 0.8333, 0.3698], ["Ga", 0.0, 0.0, 0.3698], ["Ga", 0.1667, 0.3333, 0.3698], ["Ga", 0.3333, 0.6667, 0.3698], ["Ga", 0.3333, 0.1667, 0.3698], ["Ga", 0.5, 0.5, 0.3698], ["Ga", 0.6667, 0.8333, 0.3698], ["Ga", 0.5, 0.0, 0.3698], ["Ga", 0.6667, 0.3333, 0.3698], ["Ga", 0.8333, 0.6667, 0.3698], ["Ga", 0.8333, 0.1667, 0.3698], ["N", 0.1667, 0.6667, 0.3564], ["N", 0.3333, 1.0, 0.3564], ["N", 0.1667, 0.1667, 0.3564], ["N", 0.3333, 0.5, 0.3564], ["N", 0.5, 0.8333, 0.3564], ["N", 0.5, 0.3333, 0.3564], ["N", 0.6667, 0.6667, 0.3564], ["N", 0.8333, 1.0, 0.3564], ["N", 0.6667, 0.1667, 0.3564], ["N", 0.8333, 0.5, 0.3564], ["N", 0.0, 0.8333, 0.3564], ["N", 1.0, 0.3333, 0.3564], ["H", 0.3333, 1.0, 0.335], ["H", 0.1667, 0.1667, 0.335], ["H", 0.3333, 0.5, 0.335], ["H", 0.5, 0.8333, 0.335], ["H", 0.6667, 0.6667, 0.335], ["H", 0.6667, 0.1667, 0.335], ["H", 0.8333, 0.5, 0.335], ["H", 0.0, 0.8333, 0.335], ["H", 1.0, 0.3333, 0.335], ["Ga", 0.0058, 0.5031, 0.9991], ["Ga", 0.1679, 0.8355, 0.9981], ["Ga", 0.9984, 0.9994, 0.0009], ["Ga", 0.1633, 0.3316, 0.0011], ["Ga", 0.3393, 0.6742, 0.9979], ["Ga", 0.3343, 0.1682, 0.0068], ["Ga", 0.5034, 0.5028, 0.9995], ["Ga", 0.672, 0.8367, 0.9988], ["Ga", 0.5046, 0.0042, 0.9979], ["Ga", 0.6707, 0.337, 0.9999], ["Ga", 0.8364, 0.6695, 0.0005], ["Ga", 0.8325, 0.1688, 0.0002], ["N", 0.1727, 0.6717, 0.0124], ["N", 0.3365, 0.0012, 0.0126], ["N", 0.1671, 0.1669, 0.0145], ["N", 0.3345, 0.5035, 0.0124], ["N", 0.5041, 0.8379, 0.0123], ["N", 0.5024, 0.336, 0.0135], ["N", 0.6683, 0.6687, 0.0133], ["N", 0.8335, 0.0026, 0.0139], ["N", 0.6654, 0.1688, 0.0136], ["N", 0.8377, 0.5026, 0.0134], ["N", 0.0038, 0.835, 0.0139], ["N", 0.9996, 0.3351, 0.0138], ["Ga", 0.1676, 0.6671, 0.0534], ["Ga", 0.3338, 0.9977, 0.0544], ["Ga", 0.165, 0.1665, 0.0553], ["Ga", 0.3337, 0.5015, 0.0536], ["Ga", 0.5007, 0.8338, 0.0534], ["Ga", 0.5024, 0.3356, 0.0549], ["Ga", 0.6673, 0.6677, 0.054], ["Ga", 0.8325, 0.0001, 0.0542], ["Ga", 0.6663, 0.1665, 0.054], ["Ga", 0.8346, 0.5007, 0.054], ["Ga", 0.0006, 0.8331, 0.0542], ["Ga", 0.9992, 0.3338, 0.0543], ["N", 0.0, 0.5, 0.0677], ["N", 0.1667, 0.8333, 0.0677], ["N", 0.0, 0.0, 0.0677], ["N", 0.1667, 0.3333, 0.0677], ["N", 0.3333, 0.6667, 0.0677], ["N", 0.3333, 0.1667, 0.0677], ["N", 0.5, 0.5, 0.0677], ["N", 0.6667, 0.8333, 0.0677], ["N", 0.5, 0.0, 0.0677], ["N", 0.6667, 0.3333, 0.0677], ["N", 0.8333, 0.6667, 0.0677], ["N", 0.8333, 0.1667, 0.0677], ["Ga", 0.0, 0.5, 0.1087], ["Ga", 0.1667, 0.8333, 0.1087], ["Ga", 0.0, 0.0, 0.1087], ["Ga", 0.1667, 0.3333, 0.1087], ["Ga", 0.3333, 0.6667, 0.1087], ["Ga", 0.3333, 0.1667, 0.1087], ["Ga", 0.5, 0.5, 0.1087], ["Ga", 0.6667, 0.8333, 0.1087], ["Ga", 0.5, 0.0, 0.1087], ["Ga", 0.6667, 0.3333, 0.1087], ["Ga", 0.8333, 0.6667, 0.1087], ["Ga", 0.8333, 0.1667, 0.1087], ["N", 0.1667, 0.6667, 0.1221], ["N", 0.3333, 1.0, 0.1221], ["N", 0.1667, 0.1667, 0.1221], ["N", 0.3333, 0.5, 0.1221], ["N", 0.5, 0.8333, 0.1221], ["N", 0.5, 0.3333, 0.1221], ["N", 0.6667, 0.6667, 0.1221], ["N", 0.8333, 1.0, 0.1221], ["N", 0.6667, 0.1667, 0.1221], ["N", 0.8333, 0.5, 0.1221], ["N", 0.0, 0.8333, 0.1221], ["N", 1.0, 0.3333, 0.1221], ["Ga", 0.1667, 0.6667, 0.1631], ["Ga", 0.3333, 1.0, 0.1631], ["Ga", 0.1667, 0.1667, 0.1631], ["Ga", 0.3333, 0.5, 0.1631], ["Ga", 0.5, 0.8333, 0.1631], ["Ga", 0.5, 0.3333, 0.1631], ["Ga", 0.6667, 0.6667, 0.1631], ["Ga", 0.8333, 1.0, 0.1631], ["Ga", 0.6667, 0.1667, 0.1631], ["Ga", 0.8333, 0.5, 0.1631], ["Ga", 0.0, 0.8333, 0.1631], ["Ga", 1.0, 0.3333, 0.1631], ["N", 0.0, 0.5, 0.1765], ["N", 0.1667, 0.8333, 0.1765], ["N", 0.0, 0.0, 0.1765], ["N", 0.1667, 0.3333, 0.1765], ["N", 0.3333, 0.6667, 0.1765], ["N", 0.3333, 0.1667, 0.1765], ["N", 0.5, 0.5, 0.1765], ["N", 0.6667, 0.8333, 0.1765], ["N", 0.5, 0.0, 0.1765], ["N", 0.6667, 0.3333, 0.1765], ["N", 0.8333, 0.6667, 0.1765], ["N", 0.8333, 0.1667, 0.1765], ["Ga", 0.0, 0.5, 0.2174], ["Ga", 0.1667, 0.8333, 0.2174], ["Ga", 0.0, 0.0, 0.2174], ["Ga", 0.1667, 0.3333, 0.2174], ["Ga", 0.3333, 0.6667, 0.2174], ["Ga", 0.3333, 0.1667, 0.2174], ["Ga", 0.5, 0.5, 0.2174], ["Ga", 0.6667, 0.8333, 0.2174], ["Ga", 0.5, 0.0, 0.2174], ["Ga", 0.6667, 0.3333, 0.2174], ["Ga", 0.8333, 0.6667, 0.2174], ["Ga", 0.8333, 0.1667, 0.2174], ["N", 0.1667, 0.6667, 0.2308], ["N", 0.3333, 1.0, 0.2308], ["N", 0.1667, 0.1667, 0.2308], ["N", 0.3333, 0.5, 0.2308], ["N", 0.5, 0.8333, 0.2308], ["N", 0.5, 0.3333, 0.2308], ["N", 0.6667, 0.6667, 0.2308], ["N", 0.8333, 1.0, 0.2308], ["N", 0.6667, 0.1667, 0.2308], ["N", 0.8333, 0.5, 0.2308], ["N", 0.0, 0.8333, 0.2308], ["N", 1.0, 0.3333, 0.2308], ["H", 0.3333, 1.0, 0.2522], ["H", 0.1667, 0.1667, 0.2522], ["H", 0.3333, 0.5, 0.2522], ["H", 0.5, 0.8333, 0.2522], ["H", 0.6667, 0.6667, 0.2522], ["H", 0.6667, 0.1667, 0.2522], ["H", 0.8333, 0.5, 0.2522], ["H", 0.0, 0.8333, 0.2522], ["H", 1.0, 0.3333, 0.2522], ["Sc", 0.7626, 0.4546, 0.8115], ["O", 0.5091, 0.9756, 0.7845], ["O", 0.9228, 0.5879, 0.8343], ["O", 0.5007, 0.5022, 0.6271], ["Sc", 0.4321, 0.319, 0.7734], ["Sc", 0.4732, 0.335, 0.8384], ["O", 0.4118, 0.1746, 0.8069], ["O", 0.2967, 0.4496, 0.9079], ["Sr", 0.3614, 0.9544, 0.7457], ["O", 0.4792, 0.6589, 0.6742], ["O", 0.4986, 0.9893, 0.852], ["O", 0.3911, 0.1932, 0.7403], ["O", 0.1549, 0.4806, 0.6731], ["O", 0.8361, 0.699, 0.7436], ["Sc", 0.6538, 0.6717, 0.7634], ["O", 0.4478, 0.4965, 0.8514], ["O", 0.8429, 0.1562, 0.6256], ["O", 0.6344, 0.3304, 0.6634], ["O", 0.1477, 0.8214, 0.6277], ["Sc", 0.8574, 0.5043, 0.9415], ["O", 0.7978, 0.8199, 0.7935], ["O", 0.1714, 0.8495, 0.9598], ["O", 0.2735, 0.327, 0.7902], ["O", 0.9545, 0.677, 0.9149], ["Sr", 0.3002, 0.5556, 0.7716], ["O", 0.1867, 0.8582, 0.8307], ["O", 0.4978, 0.9345, 0.6984], ["Sc", 0.9992, 0.629, 0.7402], ["O", 0.963, 0.4623, 0.6252], ["Sc", 0.0128, 0.3343, 0.6445], ["Sc", 0.8757, 0.9576, 0.8258], ["O", 0.6465, 0.834, 0.7426], ["O", 0.4843, 0.9889, 0.6283], ["O", 0.1104, 0.805, 0.7685], ["Sr", 0.6517, 0.1222, 0.6612], ["O", 0.5011, 0.4941, 0.7488], ["Sr", 0.8036, 0.2566, 0.871], ["Sc", 0.3208, 0.4802, 0.9474], ["O", 0.1784, 0.6116, 0.7354], ["O", 0.4833, 0.745, 0.8472], ["O", 0.9226, 0.1937, 0.6762], ["O", 0.9017, 0.4033, 0.7285], ["O", 0.8438, 0.6731, 0.9622], ["Sr", 0.8922, 0.5695, 0.6596], ["Sc", 0.59, 0.6626, 0.8274], ["Sc", 0.6595, 0.6861, 0.6502], ["O", 0.6725, 0.0397, 0.9069], ["O", 0.2549, 0.6728, 0.8778], ["Sc", 0.2081, 0.0466, 0.823], ["O", 0.5473, 0.7537, 0.9037], ["O", 0.9997, 0.9855, 0.7337], ["O", 0.7554, 0.8936, 0.6837], ["O", 0.5323, 0.7112, 0.7912], ["O", 0.7499, 0.8015, 0.8527], ["O", 0.0177, 0.5167, 0.9607], ["Sc", 0.3268, 0.793, 0.8437], ["Sr", 0.6667, 0.6516, 0.9308], ["Sc", 0.9724, 0.8755, 0.7674], ["Sc", 0.6595, 0.932, 0.7827], ["Sc", 0.0721, 0.2102, 0.7741], ["O", 0.174, 0.3355, 0.6259], ["Sr", 0.2041, 0.1748, 0.7083], ["O", 0.0597, 0.0414, 0.7956], ["O", 0.7409, 0.642, 0.6839], ["Sr", 0.1824, 0.6852, 0.9267], ["O", 0.1099, 0.2977, 0.7349], ["O", 0.8442, 0.1158, 0.769], ["Sr", 0.586, 0.4224, 0.7085], ["O", 0.3306, 0.6381, 0.6251], ["O", 0.3581, 0.6799, 0.9581], ["Sc", 0.5687, 0.8055, 0.7028], ["Sc", 0.1433, 0.9871, 0.6415], ["O", 0.3223, 0.1504, 0.6257], ["Sc", 0.5556, 0.8745, 0.937], ["Sc", 0.5601, 0.1156, 0.8165], ["Sc", 0.9045, 0.8105, 0.7036], ["O", 0.7331, 0.0206, 0.8278], ["O", 0.0473, 0.985, 0.9078], ["Sc", 0.8785, 0.326, 0.7702], ["O", 0.0396, 0.9789, 0.6755], ["O", 0.377, 0.3489, 0.6758], ["Sc", 0.0769, 0.6786, 0.8054], ["O", 0.6803, 0.346, 0.9617], ["O", 0.5159, 0.0094, 0.959], ["Sr", 0.8504, 0.0801, 0.7204], ["O", 0.9199, 0.5289, 0.7798], ["O", 0.4947, 0.4937, 0.9612], ["O", 0.0044, 0.0085, 0.6216], ["O", 0.0438, 0.3535, 0.7927], ["Sc", 0.6267, 0.9148, 0.8666], ["O", 0.6401, 0.3115, 0.8433], ["O", 0.0163, 0.2282, 0.871], ["Sc", 0.8749, 0.0146, 0.6506], ["Sc", 0.4728, 0.3209, 0.6449], ["Sr", 0.9788, 0.1564, 0.933], ["Sc", 0.1183, 0.1281, 0.878], ["Sc", 0.0862, 0.4381, 0.7129], ["O", 0.0376, 0.9861, 0.8487], ["Sc", 0.3949, 0.6048, 0.8813], ["O", 0.9935, 0.9949, 0.9635], ["O", 0.2885, 0.1967, 0.8539], ["O", 0.7028, 0.8566, 0.6272], ["Sr", 0.3217, 0.7912, 0.657], ["Sr", 0.9642, 0.7626, 0.8687], ["O", 0.2263, 0.6375, 0.814], ["Sc", 0.3274, 0.4957, 0.6521], ["O", 0.7109, 0.271, 0.7926], ["O", 0.0202, 0.719, 0.7019], ["O", 0.6716, 0.8316, 0.9601], ["O", 0.1602, 0.3199, 0.9633], ["Sc", 0.6825, 0.1875, 0.9392], ["O", 0.5988, 0.4882, 0.8049], ["O", 0.818, 0.1702, 0.9624], ["Sc", 0.0158, 0.8567, 0.9414], ["O", 0.8035, 0.3494, 0.9137], ["O", 0.8001, 0.6573, 0.6264], ["Sr", 0.1747, 0.4029, 0.8353]]}, "definitions": "The barrier for holes is the channel's valence edge less the insulator's, and that for electrons is the insulator's conduction edge less the channel's. By our own rule, the glass's valence edge passes over one filled level for every 20 anions, which in oxides usually puts it 0.2 to 0.7 eV under the highest, and with nitrogen can put it further. Its conduction edge passes over up to as many empty levels that are spread over fewer than ten atoms.", "run_times": ["r²SCAN and HSE06 on the channel's crystal (4 atoms): 11 s on 16 vCPUs (Intel Xeon).", "melt, quench and vibrations of the glass with PET-MAD, 6 runs (101 atoms): 1,914 to 1,982 s each on 4 vCPUs (AMD EPYC).", "r²SCAN relaxation of the glass in the DFT code, 6 runs (101 atoms): 205 to 1,225 s each on 16 vCPUs (Intel Xeon).", "levels of the glass in the DFT code, once with HSE06 and twice with dielectric-dependent PBE0, 6 runs (101 atoms): 352 to 1,289 s each on 16 vCPUs (Intel Xeon).", "melt and quench of the insulator on the channel with PET-MAD, 10 runs (285 atoms): 1,134 to 2,320 s each on 16 vCPUs (AMD EPYC).", "r²SCAN relaxation of the stack in the DFT code, 10 runs (375 atoms): 450 to 1,058 s each on 16 vCPUs (Intel Xeon)."]}